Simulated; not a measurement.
{"formula": "RbBaMnO4", "space_group": "Pnma", "property": "surface energy and band edges", "of": {"face": "(2 1 0)", "termination": "O, with O at 0.73 Å beneath it as cut"}, "method": {"name": "r²SCAN+U (U = 1.7 eV on Mn) on a slab, with HSE06 for the band edges that are marked so", "program": "dft", "known_error": "Magnets with a gap are untested, and on ten faces of other crystals ionisation energies were on average 0.8 eV too low in r²SCAN and 0.4 eV off in HSE06, and up to 1.7 and 1.1 too low. No slab in those tests had a U."}, "notes": ["The slab was started in the crystal's magnetic order, and no other was tried at the face.", "The band edges are the crystal's own, and leave out the face's states in the gap.", "The moments are sizes, for each element's outermost atoms, however deep those lie. Each is within a sphere whose radius is about 0.4 of its atom's shortest bond, so a change in that bond at the face changes the value by that alone.", "The cut isn't flat, but goes round some atoms.", "The cut breaks 16.4 Rb–O (2.87 to 3.26 Å) and 11.0 Ba–O (2.72 to 3.16 Å) bonds per nm², for the two new faces together.", "In the slab's middle, the orbitals that have a U started from the crystal's own filling. Near its faces they went on from a thinner slab's, which had started from that too. The free atoms were slightly shaken. The outer ions' other fillings weren't searched, and one may lie lower.", "The slab is bare and stoichiometric. A learned potential (PET-OMat) chose its cut and starting positions, from which r²SCAN+U relaxed it, with its middle held. A reconstruction may have been missed.", "The remaining notes are on the crystal's structure and ground state.", "In our tests on oxides, the gap in r²SCAN with a U missed measured ones by 0.5 eV on average, and was about as often too wide as too narrow.", "r²SCAN+U can choose the wrong magnetic order, or give one to a crystal that really has none."], "caution": "Some of these results are doubtful; see the notes after them.", "structure": {"cell": {"a": 7.905, "b": 5.876, "c": 10.315}, "sites": [["Rb", "4c", 0.1547, 0.25, 0.0852], ["Ba", "4c", 0.4939, 0.25, 0.8075], ["Mn", "4c", 0.2303, 0.25, 0.4165], ["O", "4c", 0.0171, 0.25, 0.4204], ["O", "4c", 0.303, 0.25, 0.5714], ["O", "8d", 0.2039, 0.5122, 0.8392]], "relaxed_in": "r²SCAN+U (U = 1.7 eV on Mn)", "starting_structure": "a calculated one from the Materials Project", "slab": {"atoms": 168, "thickness_A": 19.7, "surface_cell": {"a": 10.32, "b": 14.16, "gamma": 90.0}}}, "values": {"surface_energy_J_per_m2": 0.49, "ionisation_energy_eV": 4.99, "electron_affinity_eV": 2.89, "ionisation_energy_hse06_eV": 5.97, "electron_affinity_hse06_eV": 2.47, "gap_at_face_eV": 1.79, "filled_surface_states_above_valence_top_eV": 0.31, "tensile_surface_stress_averaged_over_directions_N_per_m": 0.2, "outer_atoms_move_out_from_slab_middle_A": {"O": -0.21}, "moment_within_spheres_of_topmost_atoms_μB": {"Mn": 1.53}, "their_moment_within_spheres_in_the_crystal_μB": {"Mn": 1.53}}, "ground_state": {"method": "r²SCAN+U", "program": "dft", "energy_above_hull_meV_per_atom": 0, "magnetic_order": "ferromagnetic", "kind_of_order_is_decided_in_this_method": false}, "notes_on_the_results": {"notes": ["In HSE06 the crystal and the slab may have their open shells in different states, so its band edges are less sure.", "The remaining notes are on the crystal's structure and ground state.", "The magnetic order is undecided, since the lowest states are too close to rank with confidence.", "The gap depends on the order: in r²SCAN+U and on the same k-points, another state, with opposed spins and no net moment, has a gap that is 0.11 eV wider."]}, "run_times": {"this_property": ["The learned potential PET-OMat, first guess at the structure, which DFT may not use (28 atoms): 11 s on 4 vCPUs (Intel Xeon).", "The learned potential PET-OMat, screening and relaxations of candidate slabs, 4 runs: from 1.8 min (at most 96 atoms, 1 face) to 9.5 min (at most 96 atoms, 11 faces) on 16 vCPUs (AMD EPYC), summing to 19 min.", "r²SCAN+U relaxation in a fixed cell, 9 runs (spin-polarised): from 72 s (28 atoms, 9 k-points, cell with vacuum, 6 steps) to 16 min (168 atoms, 4 k-points, cell with vacuum, 6 steps) on 16 vCPUs (Intel Xeon), summing to 40 min.", "r²SCAN+U single point, 12 runs (spin-polarised): from 19 s (28 atoms, 36 k-points) to 7.3 min (168 atoms, 4 k-points, cell with vacuum) on 16 vCPUs (Intel Xeon), summing to 23 min.", "r²SCAN+U single point with band energies, 3 runs (spin-polarised, cell with vacuum): from 5.0 min (56 atoms, 12 k-points, bands at 29 k-points) to 26 min (168 atoms, 4 k-points, bands at 14 k-points) on 16 vCPUs (Intel Xeon), summing to 44 min.", "r²SCAN+U single point with band energies (28 atoms, 18 k-points, bands at 1 k-point, spin-polarised): 50 s on 4 vCPUs (Intel Xeon).", "HSE06 single point with band energies (28 atoms, 18 k-points, bands at 3 k-points, spin-polarised): 80 s on 16 vCPUs (Intel Xeon).", "HSE06 single point (112 atoms, 2 k-points, spin-polarised, cell with vacuum): 2.5 h on 32 vCPUs (Intel Xeon).", "HSE06 single point, 2 runs (spin-polarised, cell with vacuum): 22 min (28 atoms, 6 k-points) and 97 min (56 atoms, 3 k-points) on 16 vCPUs (Intel Xeon).", "Together these used 147 vCPU-hours.", "These runs were for 3 cuts of its faces together."]}}